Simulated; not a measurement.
{"formula": "Ba2PdGa3", "space_group": "Fmmm", "property": "electric field gradients and quadrupole couplings", "method": {"name": "r²SCAN", "program": "our DFT code", "known_error": "In our tests on 74 crystals, 83 quadrupole couplings of various elements lay typically 10% from the measured ones, and within 25% four times in five, though small ones can be far off."}, "notes": ["The gradients are for atoms at rest. Vzz is the tensor's principal value of largest size. A coupling is the size of eQVzz/h, for the isotope's tabulated quadrupole moment Q (Stone, IAEA, INDC(NDS)-0833, 2021). A site's number counts its element's sites in the structure's order.", "The gradient at Pd is what is left of large parts that cancel. In our repeats of gradients over 0.3 × 10²¹ V/m² that passed our other checks, our DFT code's and VASP's sizes differed by over a quarter at 3 of 36 sites of Pd and 12 of 55 of Pt."], "caution": "Some of these results are doubtful; see the notes after them.", "structure": {"cell": {"a": 8.884, "b": 10.007, "c": 15.184}, "sites": [["Ba", "8f", 0.25, 0.25, 0.25], ["Ba", "8h", 0, 0.2309, 0], ["Pd", "8i", 0, 0, 0.1654], ["Ga", "8i", 0, 0, 0.3333], ["Ga", "16n", 0.2442, 0, 0.4161]], "relaxed_in": "r²SCAN", "starting_structure": "a calculated one from the Alexandria database"}, "values": {"sites": {"Ba1": {"Vzz_1e21_V_per_m2": -11.0, "asymmetry": 0.32, "isotope": "137Ba", "quadrupole_coupling_size_MHz": 62.5, "highest_NQR_line_MHz": 31.8}, "Ba2": {"Vzz_1e21_V_per_m2": -8.67, "asymmetry": 0.45, "isotope": "137Ba", "quadrupole_coupling_size_MHz": 49.5, "highest_NQR_line_MHz": 25.5}, "Pd": {"Vzz_1e21_V_per_m2": 10.3, "asymmetry": 0.15, "isotope": "105Pd", "quadrupole_coupling_size_MHz": 165, "highest_NQR_line_MHz": 49.1}, "Ga1": {"Vzz_1e21_V_per_m2": 2.55, "asymmetry": 0.19, "Vzz_axis": "along b", "isotope": "69Ga", "quadrupole_coupling_size_MHz": 10.5, "highest_NQR_line_MHz": 5.3}, "Ga2": {"Vzz_1e21_V_per_m2": 2.81, "asymmetry": 0.51, "Vzz_axis": "along b", "isotope": "69Ga", "quadrupole_coupling_size_MHz": 11.6, "highest_NQR_line_MHz": 6.06}}}, "ground_state": {"method": "r²SCAN", "program": "our DFT code", "energy_above_hull_meV_per_atom": 62, "magnetic_order": "none"}, "notes_on_the_results": {"notes": ["At Ga1, a coarser mesh of k-points changes the gradient by 8%.", "At Ga2, a coarser mesh of k-points changes the gradient by 7%.", "By Löwdin's projections, Ga1's p orbital along the axis of Vzz holds 0.75 electrons, and the two across it 0.72 each on average; Ga2's p orbital along the axis of Vzz holds 0.73 electrons, and the two across it 0.73 each on average. These counts move charge from anions to cations, so they compare only between sites with like neighbours, and to about 0.03 electron. In our tests an imbalance of under 0.2 electron followed the gradient poorly.", "At Ba1, Ba2 and Pd, a coarser mesh of k-points may change the gradient by up to a quarter, or by 0.04 × 10²¹ V/m² where it is small."]}, "run_times": {"this_property": ["Our DFT code, r²SCAN single point with electric field gradients, 2 runs (12 atoms): 22 s (288 k-points) and 24 s (600 k-points) on 16 vCPUs (Intel Xeon).", "Our DFT code, r²SCAN single point (12 atoms, 288 k-points): 20 s on 16 vCPUs (Intel Xeon).", "Together these used 18 vCPU-minutes."]}}